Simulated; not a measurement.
{"formula": "Cs2Zn(N3)4", "space_group": "Pca2_1", "property": "band gap under pressure", "method": {"name": "r²SCAN, from cells of slightly less and more volume with the shape and atoms relaxed, at 0 K", "program": "dft", "known_error": "In our tests of r²SCAN on nine mostly stiff crystals without moments, the gap's dE/d ln V was on average 1.0 eV from the measured one and its dE/dP 7 meV per GPa, though a soft crystal's error per GPa can be many times that."}, "notes": ["The remaining notes are on the crystal's structure and ground state.", "r²SCAN makes azides too stable beside N₂. So an azide can seem stable though the real one would release energy by giving off N₂.", "The gap in r²SCAN is typically 20 to 30% too narrow, by our tests."], "caution": "Some of these results are doubtful; see the notes after them.", "structure": {"cell": {"a": 21.666, "b": 6.842, "c": 7.443}, "sites": [["Cs", "4a", 0.0154, 0.1769, 0], ["Cs", "4a", 0.1953, 0.181, 0.2552], ["Zn", "4a", 0.1309, 0.571, 0.7665], ["N", "4a", 0.0561, 0.2309, 0.413], ["N", "4a", 0.0572, 0.3384, 0.5331], ["N", "4a", 0.056, 0.4481, 0.6571], ["N", "4a", 0.0945, 0.8062, 0.2008], ["N", "4a", 0.1089, 0.6724, 0.1157], ["N", "4a", 0.1073, 0.8576, 0.7381], ["N", "4a", 0.1239, 0.5321, 0.0308], ["N", "4a", 0.1354, 0.0009, 0.775], ["N", "4a", 0.1599, 0.1468, 0.8109], ["N", "4a", 0.2059, 0.5347, 0.6188], ["N", "4a", 0.2286, 0.6801, 0.5581], ["N", "4a", 0.2482, 0.8165, -0.0028]], "relaxed_in": "r²SCAN", "starting_structure": "a measured one from the Crystallography Open Database"}, "values": {"gap_slope_with_pressure_meV_per_GPa": 15.2, "gap_slope_with_log_volume_eV": -0.18, "least_direct_gap_slope_with_log_volume_eV": -0.21, "hydrostatic_bulk_modulus_GPa": 11.6}, "ground_state": {"method": "r²SCAN", "program": "dft", "energy_above_hull_meV_per_atom": 166, "band_gap_eV": 4.35, "magnetic_order": "none"}, "notes_on_the_results": {"notes": ["With 2% less and more volume (steps of 0.02 in ln V), and the shape and atoms relaxed, the pressure changes by +0.24 and −0.23 GPa, which is a bulk modulus of 11.6 GPa. Each 1% of volume changes a by 0.29%, b by −0.15% and c by 0.86%.", "The r²SCAN gap changes by +3 meV when squeezed and by −4 meV when stretched, so dE/d ln V is −0.18 eV and dE/dP is 15.2 meV per GPa.", "The least direct gap changes by +5 meV when squeezed and by −4 meV when stretched, so its dE/d ln V is −0.21 eV and its dE/dP is 18.1 meV per GPa.", "A slope of under 1 eV in the volume is within the method's error, so even its sign is unsure."]}, "run_times": {"this_property": ["r²SCAN relaxation in a fixed cell, 8 runs (60 atoms, 40 k-points): from 47 s (4 steps) to 3.4 min (6 steps) on 16 vCPUs, summing to 16 min.", "r²SCAN single point with band energies, 3 runs (60 atoms, 12 k-points, bands at 35 k-points): 27 s to 1.9 min each on 16 vCPUs, summing to 3.4 min.", "Together these used 5.1 vCPU-hours."]}}